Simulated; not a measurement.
{"formula": "AgCuIn2Sn2S8", "space_group": "Imm2", "property": "large polarons", "method": {"name": "r²SCAN, by Fröhlich's model and Feynman's solution of it, from the band masses, the Born charges and the vibrations at Γ", "program": "dft", "known_error": "In our tests on six simple semiconductors and halides, the electrons' coupling lay within 20% of the value that follows from measurements in five (listed by Devreese, arXiv:cond-mat/0004497) and was half of it in CuCl (whose measured phonon we took from memory), and holes, edges of d or f bands and compounds of Pb, Bi or Po weren't tested."}, "notes": ["Spin–orbit coupling is left out. Where an edge is made of the levels of In or Sn, other than s levels, it can change that carrier's mass severalfold, and the other values change with the mass.", "Masses are in electron masses, at the polar phonons' energy from each band edge, and α is the Fröhlich coupling. The model leaves out short-range forces, which can trap a carrier whatever its α.", "Here k is in the reciprocal vectors of the cell that is given.", "The remaining notes are on the crystal's structure and ground state.", "r²SCAN puts Cu's and Ag's filled d levels too high, so such a compound's gap is typically 0.6 to 1.1 eV too narrow, and can close."], "caution": "Some of these results are doubtful; see the notes after them.", "values": {"electron_frohlich_coupling": 0.426, "electron_polaron_binding_meV": 14, "electron_polaron_mass_m_e": 0.19, "hole_frohlich_coupling": null, "hole_polaron_binding_meV": null, "hole_polaron_mass_m_e": null, "mean_longitudinal_polar_phonon_meV": 33}, "structure": {"cell": {"a": 7.56, "b": 7.547, "c": 10.67}, "sites": [["Ag", "2a", 0, 0, 0], ["Cu", "2b", 0, 0.5, 0.2332], ["In", "4d", 0, 0.2488, 0.6172], ["Sn", "4c", 0.25, 0, 0.3679], ["S", "4c", 0.2437, 0, 0.6101], ["S", "4c", 0.267, 0, 0.1305], ["S", "4d", 0, 0.2427, 0.3669], ["S", "4d", 0, 0.2672, 0.8636]], "relaxed_in": "r²SCAN", "starting_structure": "a calculated one from the Materials Project"}, "ground_state": {"method": "r²SCAN", "program": "dft", "energy_above_hull_meV_per_atom": 9, "magnetic_order": "none"}, "notes_on_the_results": {"notes": ["ε∞ is 8.22 and ε₀ is 13.7, and 1/ε∞ − 1/ε₀, as a mean over directions, is 0.0483. The longitudinal polar modes that screen most lie between 27 and 41 meV.", "Electrons, at Γ: the conductivity mass is 0.18, and α uses ⟨√m⟩² = 0.18. Summed over the polar modes, α is 0.43, and with a mean phonon of 33 meV the length √(ħ/2mω) is 25.3 Å. The polaron is bound by 14.0 meV, and its mass is 0.19.", "Holes, at a point near k = (0, 0.46, 0.02): the conductivity mass is 0.97, and α uses ⟨√m⟩² = 1.2. Summed over the polar modes, α is 1.08, and with a mean phonon of 33 meV the length √(ħ/2mω) is 9.7 Å. The polaron is bound by 35.9 meV, and its mass is 1.3. With the band's anisotropy, the coupling is taken to add to the polaron's mass as α = 1.45 would in a round band. By direction and band, the masses run from about 0.43 to 3.0 or more, so one mass stands for them only roughly. None of these numbers for the holes counts as a value, since in r²SCAN another valley at a point near k = (0.46, 0, 0), or a flat stretch of the band, lies within 0.05 eV of their edge, and the model leaves that out.", "With so narrow a calculated gap, ε∞ and a light band's mass can be far off, and the polarons' values with them."]}, "run_times": {"this_property": ["r²SCAN DFPT Γ-point phonons, permittivity and Born charges with their ground state (14 atoms, 72 k-points, 6×6×6 k-mesh for the density and further k-points of its own for the field's response): 4.6 min on 16 vCPUs (Intel Xeon).", "r²SCAN single point with band energies, 2 runs (14 atoms, 72 k-points): 38 s (bands at 204 k-points) and 41 s (bands at 56 k-points) on 16 vCPUs (Intel Xeon).", "r²SCAN single point with band energies, 3 runs (14 atoms, 72 k-points): from 25 s (bands at 1 k-point) to 35 s (bands at 30 k-points) on 4 vCPUs (Intel Xeon), summing to 86 s.", "Together these used 1.7 vCPU-hours."]}}